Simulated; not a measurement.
{"step": "MoF4* → MoF3* + F*", "face": "Mo(321)", "about": "Part of a network of reactions for the thermal atomic layer deposition of Mo on itself. The slab was cut from the crystal at rev-vdW-DF2's lattice (a = 3.149 Å), and is 8.2 Å thick, with its lowest 45% of atoms held. It has narrow (110) terraces, between close-packed steps. In rev-vdW-DF2's tests of this slab with Cl, CO and an adatom, a finer k-mesh than the energies' moved an energy of adsorption by up to 0.02 eV (0.9%), a wider cell (where the site was the same) by 0.010 eV (0.5%), and more held layers by 0.007 eV (0.4%), where the percentages are of those energies' mean size.", "method": "Plane-wave PAW DFT in our DFT code. rev-vdW-DF2 made the structures and vibrations, from starts that learned potentials proposed, and r²SCAN+rVV10, optB88-vdW and RPBE are single points on those structures. optB88-vdW is close kin to rev-vdW-DF2, so their agreement shows little, and RPBE has no dispersion, so it binds large fragments too weakly. A star marks what is adsorbed. Each fragment is alone in its cell on a clean face, where a film that grows is crowded and rough. Energies are electronic, with no zero-point energy unless they say so. The slab is Mo66, with its lowest 30 atoms held, in a cell of 1.11 nm² by 22.5 Å, with a dipole correction. Its k-mesh is 2×2 shifted for structures and 3×3 for energies, which are extrapolated from a Gaussian smearing of 0.2 eV. Each energy had a search for lower electronic states. rev-vdW-DF2's also tested for a magnet, and the other methods have spin only where it found one. Wavenumbers are with the slab held still, so by the reduced mass the stretch of a bond to one of its atoms is too low, by up to about half where that atom is much the lighter. Reactants and products are each at their lowest found, and apart, from runs that aren't among those timed here. Atoms count as bonded within 1.22 times the sum of their covalent radii plus 0.1 Å, and hollows of different stacking aren't told apart.", "search": "The learned potential PET-MAD began 18 scans and 40 guesses with the bonds half made, and refined the lowest, which it also tried at 24 other places. Another learned potential climbed from 32 copies of the lowest tops. DFT tried 4 of the lowest paths, and a lower one may exist. Moves between sites and conformers are taken to be faster than the step. One calculator jumped between all these structures, which is the likely cause of any warning on its trajectory's energy.", "known_errors": ["Against 15 barriers of small molecules on Ru, Rh, Ir and NiAl, derived from measurements (three are those of functionals that match molecular beams, one of them RPBE), the mean absolute error was 0.41 eV (46% of the mean size) in rev-vdW-DF2, 0.50 (55%) in r²SCAN+rVV10, 0.35 (39%) in optB88-vdW and 0.16 (18%) in RPBE. On average rev-vdW-DF2 put the 7 from the gas 0.56 eV (77%) too low, the 5 splittings on the surface 0.29 eV (31%) too low and the 3 recombinations 0.28 eV (22%) too high. In rev-vdW-DF2, 29 differences between them of over 0.2 eV (0.87 on average) were 58% off, and 86% had the right sign. So rev-vdW-DF2 missed our pass mark (0.2 eV and 25%, with differences under 50% off and 85% right in sign). RPBE met it. Trends between faces are barely tested. No measured case had a halogen, a precursor or a large ligand, or was on Mo or a silicide.", "In all 26 whole reactions that were checked against tabulated enthalpies (of metal halides, carbonyls and RuO₄), all four methods put the way from the gaseous precursor to the film too far uphill, by a mean 1.6 to 1.9 eV a molecule (47% to 57% of the mean size). Their spread doesn't show this error, and how it's shared among the steps is unknown.", "A random 162 steps were searched again on PET-MAD alone, about three times as hard and from another seed. In rev-vdW-DF2 its top was over 0.1 eV lower (about 14% of a typical barrier) in 24, and that much higher in 11. Only 10 of the lower ones were converged saddles that lead to the products, and those were at most 0.5 eV lower.", "As a test of the program alone, VASP made r²SCAN+rVV10 single points on the same structures for 1099 steps of smaller fragments without spin. Its barriers differed from our DFT code's by a mean 0.004 eV (0.6% of their mean size), and by at most 0.03."], "outcome": "The top is a saddle that was converged on DFT's forces, with a negative curvature along its mode. DFT relaxations from its two sides gave the structures before and after it. Those could stop at 0.05 eV/Å, so either may be a shelf and no true minimum.", "top_above_the_reactants_eV": {"rev-vdW-DF2": 0.13, "r²SCAN+rVV10": 0.17, "optB88-vdW": 0.14, "RPBE": 0.04, "range": "0.13 eV, 108% of their mean size (0.04 eV without RPBE)"}, "reaction_energy_eV": {"rev-vdW-DF2": -0.69, "r²SCAN+rVV10": -0.74, "optB88-vdW": -0.68, "RPBE": -0.84, "range": "0.16 eV, 22% of their mean size (0.06 eV without RPBE)", "signs": "agree"}, "rates": {"about": "By transition-state theory, at kT/h over the highest in free energy of the top and the two sides, with no tunnelling, diffusion or count of equivalent paths. Where two fragments meet, a constant is per site, and is to be multiplied by both coverages. The adsorbate's atoms vibrate harmonically on a rigid slab, with imaginary modes and those under 50 cm⁻¹ raised to that, which understates the entropy of what is loosely bound.", "°C": [200, 300, 400], "forward": {"rev-vdW-DF2_zero_point_change_to_the_top_eV": -0.02, "rev-vdW-DF2_prefactor_over_the_top_at_300_°C_per_s": "7.1e+12", "log10_rate_constant_per_s": {"rev-vdW-DF2": [11.6, 11.9, 12.1], "r²SCAN+rVV10": [11.2, 11.5, 11.8], "optB88-vdW": [11.6, 11.9, 12.0], "RPBE": [12.6, 12.7, 12.8], "range": [1.4, 1.2, 1.0], "range_without_RPBE": [0.4, 0.4, 0.3]}}, "backward": {"rev-vdW-DF2_zero_point_change_to_the_top_eV": -0.01, "rev-vdW-DF2_prefactor_over_the_top_at_300_°C_per_s": "4.8e+12", "log10_rate_constant_per_s": {"rev-vdW-DF2": [3.9, 5.5, 6.6], "r²SCAN+rVV10": [3.1, 4.8, 6.0], "optB88-vdW": [4.1, 5.6, 6.7], "RPBE": [3.4, 5.0, 6.2], "range": [1.0, 0.8, 0.7], "range_without_RPBE": [1.0, 0.8, 0.7]}}}, "in_rev-vdW-DF2": {"apart": {"MoF4*": "Mo to 6 Mo; F to 1 Mo (×4)", "MoF3*": "Mo to 6 Mo; F to 1 Mo (×3)", "F*": "F to 2 Mo"}, "along_the_path": {"before": {"eV_against_the_top_on_the_structures_mesh": -0.15, "parting_Mo1–F4_Å": 2.09, "bonded": "Mo to 6 Mo; F to 1 Mo (×4)"}, "top": {"eV_against_the_top_on_the_structures_mesh": 0.0, "parting_Mo1–F4_Å": 2.57, "bonded": "Mo to 6 Mo; F to 1 Mo (×4)"}, "after": {"eV_against_the_top_on_the_structures_mesh": -0.64, "parting_Mo1–F4_Å": 3.85, "bonded": "Mo to 6 Mo; F to 1 Mo (×3); F to 2 Mo"}}, "at_the_top": {"bonds_to_the_slab_Å": {"Mo1–Mo(s)": [2.52, 2.65, 2.74, 3.0, 3.03, 3.1], "F2–Mo(s)": [2.14], "F3–Mo(s)": [2.12], "F4–Mo(s)": [1.96], "F5–Mo(s)": [2.15]}, "own_bonds_Å": {"Mo1–F2": 2.11, "Mo1–F3": 2.07, "Mo1–F5": 2.02}, "bader_charge_e": -1.65, "bader_charges_e": {"Mo1": 1.07, "F2": -0.69, "F3": -0.68, "F4": -0.67, "F5": -0.68}, "work_function_eV": {"clean": 4.45, "with_it": 4.92}, "d_band_centre_of_the_bonded_atoms_when_clean_eV": -0.2, "largest_move_of_a_slab_atom_Å": 0.17, "wavenumbers_cm-1": "109i 86 92 114 125 133 172 187 258 285 291 395 416 462 476", "structure_Å": "Mo1 0.00 0.00 0.87; F2 1.94 0.47 1.54; F3 0.15 -1.81 1.85; F4 -2.31 -0.15 1.99; F5 -0.43 1.93 1.31; Mo(s) -0.87 0.15 -1.49; Mo(s) 1.17 -1.70 -1.45; Mo(s) 0.11 2.62 -0.66; Mo(s) 2.12 0.66 -0.58; Mo(s) -2.84 -0.62 0.16; Mo(s) -0.78 -2.50 0.07"}}, "run_times": ["a search for a fragment's poses with the learned potential PET-MAD (71 atoms): 414 s on 16 vCPUs (AMD EPYC).", "a search for a step's saddles with the learned potential PET-MAD (71 atoms): 302 s on 16 vCPUs (AMD EPYC).", "rev-vdW-DF2 search for a saddle and its ends in our DFT code, with the learned potential PET-MAD choosing the steps, 2 runs (71 atoms): 427 to 2,916 s each on 16 vCPUs (AMD EPYC, Intel Xeon).", "rev-vdW-DF2 relaxation of a slab in our DFT code (66 atoms): 29 s on 16 vCPUs (AMD EPYC).", "rev-vdW-DF2 single point on a slab in our DFT code, with a search for lower electronic states, 3 runs (66 to 71 atoms): 15 to 335 s each on 16 vCPUs (AMD EPYC).", "r²SCAN+rVV10 single point on a slab in our DFT code, with a search for lower electronic states, 2 runs (66 to 71 atoms): 109 to 213 s each on 16 vCPUs (AMD EPYC, Intel Xeon).", "optB88-vdW single point on a slab in our DFT code, with a search for lower electronic states, 2 runs (66 to 71 atoms): 31 to 49 s each on 16 vCPUs (AMD EPYC).", "RPBE single point on a slab in our DFT code, with a search for lower electronic states, 2 runs (66 to 71 atoms): 29 to 51 s each on 16 vCPUs (AMD EPYC).", "searches for saddles and their ends with a learned potential, and not DFT (71 atoms): 7 s on one shared H100.", "rev-vdW-DF2 force constants of an adsorbate by finite differences in our DFT code (71 atoms): 517 s on 16 vCPUs (Intel Xeon)."]}